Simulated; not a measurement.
{"formula": "Fr3Mn2O8", "space_group": "R-3m", "property": "band gap", "method": {"name": "HSE06, without phonons or spin–orbit coupling", "program": "dft", "known_error": "In our tests HSE06 and r²SCAN disagreed on which magnets are half-metals, as on Co₂MnSi and Co₂FeSi, and we have no test of one spin's gap against measurement."}, "notes": ["HSE06 exaggerates a metal's splitting of the spins, and can make a half-metal of one that really has no such gap, or no moments.", "The calculation keeps the crystal's symmetry, so it could miss a gap that needs orbitals or charges to order, or atoms to pair.", "The remaining notes are on the crystal's structure and ground state.", "Nearly all the compounds of Fr from which the hull is built are copies of like elements' compounds, so a missing competing phase is likelier than usual.", "r²SCAN+U can choose the wrong magnetic order, or give one to a crystal that really has none."], "caution": "The crystal's structure or ground state is in some doubt; see the notes after the results.", "values": {"band_gap_eV": 0.0, "gap_of_one_spin_eV": 3.76, "sizes_of_the_largest_moments_within_atomic_spheres_μB": {"Mn": 0.5}}, "structure": {"cell": {"a": 6.298, "c": 23.663}, "sites": [["Fr", "3a", 0, 0, 0], ["Fr", "6c", 0, 0, 0.2068], ["Mn", "6c", 0, 0, 0.4095], ["O", "6c", 0, 0, 0.3414], ["O", "18h", 0.1401, 0.8599, 0.5676]], "relaxed_in": "r²SCAN+U (U = 1.7 eV on Mn)", "starting_structure": "a guess, made by putting other elements into another crystal's structure, with its cell estimated from like compounds, by learned potentials and a fit to DFT's volumes"}, "ground_state": {"method": "r²SCAN+U", "program": "dft", "energy_above_hull_meV_per_atom": 27, "band_gap_eV": 0.0, "band_gap_with_spin_orbit_eV": 0.0, "magnetic_order": "ferromagnetic", "kind_of_order_is_decided_in_this_method": false}, "notes_on_the_results": {"notes": ["The bands touch, cross or nearly do, so any gap is under 0.05 eV.", "The band edges aren't followed once the gap has closed, so how far the bands overlap or have crossed is unknown.", "It is a half-metal in HSE06: the minority spin has a gap of 3.76 eV, with the Fermi level about 2.3 eV above the gap's lower edge.", "In r²SCAN+U it is a half-metal too.", "The remaining notes are on the crystal's structure and ground state.", "The magnetic order is undecided, since the lowest states are too close to rank with confidence.", "In its magnetic order, a distortion strains the crystal by up to 0.5% and shifts atoms by up to 0.03 Å, which is averaged out in the structure that is given.", "The crystal comes out as a metal with its U, which suits insulators: a U favours moments, and an order of charges or orbitals that would open a gap can be missed."]}, "run_times": {"this_property": ["HSE06 single point with band energies, 2 runs (13 atoms, 63 k-points, bands at 13 k-points, spin-polarised): 56 to 69 s each on 32 vCPUs (Intel Xeon).", "PBEsol+U single point, 2 runs (13 atoms, 12 k-points, spin-polarised): 16 to 18 s each on 4 vCPUs (Intel Xeon).", "PBEsol+U search for the lowest filling of the orbitals (13 atoms, 12 k-points, spin-polarised, light settings): 5.3 min on 4 vCPUs (Intel Xeon).", "Together these used 90 vCPU-minutes."]}}